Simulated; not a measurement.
{"formula": "C12H11N3O5", "space_group": "P2_1", "property": "relaxed structure and formation energy", "method": {"name": "r²SCAN+rVV10", "program": "dft", "known_error": "On molecular and organic crystals with hydrogen in our tests, none with a Hubbard U, it put 14 formation energies 0.1 eV per atom below their measured enthalpies, and made volumes 5% too small, on average. Its competing phases and elements may have used any of our builds. Put on one zero, their energies agreed within 0.13 meV per atom in nine of ten, but about one magnetic run in fifty ended in another state."}, "notes": ["The hull is built from a list of measured and predicted phases of these elements, in the same method. Most of those were relaxed by a learned potential and then loosely by DFT, which in a few left the potential's cell as it was.", "The formation energy leaves out zero-point energy, which matters with so much hydrogen, and in our tests those of compounds rich in N–H bonds lay 0.06 to 0.19 eV per atom below their measured enthalpies.", "The cohesive energy is relative to free atoms, and not to free molecules.", "An organic compound can lie far above the hull and still keep, since its bonds change only over high barriers.", "The groups are judged by their atoms' distances, and leave out bonds to metals.", "A label such as C1 counts that element's sites, in the structure's order.", "The formation energy is relative to graphite, H₂ molecules, O₂ molecules and N₂ molecules.", "Our list of phases has no other structure of this formula, so none was compared.", "In a crystal of molecules, the gap in r²SCAN+rVV10 was typically 35 to 45% narrower than by G₀W₀ in our tests."], "structure": {"cell": {"a": 10.89, "b": 4.506, "c": 11.806, "beta": 97.84}, "sites": [["C", "2a", 0.0607, 0, 0.2697], ["C", "2a", 0.1283, 0.3228, 0.4384], ["C", "2a", 0.14, 0.9056, 0.9116], ["C", "2a", 0.1472, 0.2199, 0.3316], ["C", "2a", 0.2095, 0.5233, 0.499], ["C", "2a", 0.2143, 0.6911, 0.9667], ["C", "2a", 0.25, 0.3201, 0.2802], ["C", "2a", 0.2589, 0.9184, 0.7609], ["C", "2a", 0.3101, 0.6258, 0.451], ["C", "2a", 0.3156, 0.5801, 0.9162], ["C", "2a", 0.3295, 0.5303, 0.3422], ["C", "2a", 0.3362, 0.7014, 0.8099], ["H", "2a", 0.0485, 0.2429, 0.4751], ["H", "2a", 0.0605, 0.997, 0.9453], ["H", "2a", 0.1048, 0.1823, 0.7672], ["H", "2a", 0.1952, 0.6058, 0.0481], ["H", "2a", 0.1917, 0.5972, 0.5822], ["H", "2a", 0.1933, 0.0537, 0.1624], ["H", "2a", 0.2715, 1.0251, 0.681], ["H", "2a", 0.3746, 0.7849, 0.4945], ["H", "2a", 0.373, 0.2885, 0.044], ["H", "2a", 0.4118, 0.6217, 0.7673], ["H", "2a", 0.4535, 0.2704, 0.9253], ["O", "2a", 0.0328, 0.421, 0.6874], ["O", "2a", 0.0874, 0.9031, 0.1738], ["O", "2a", 0.2695, 0.2095, 0.1808], ["O", "2a", 0.4329, 0.6432, 0.1906], ["O", "2a", 0.4841, 0.2769, 0.6397], ["N", "2a", 0.1625, 0.016, 0.8106], ["N", "2a", 0.3898, 0.3691, 0.9676], ["N", "2a", 0.4323, 0.656, 0.2951]], "relaxed_in": "r²SCAN+rVV10", "before_relaxation": {"source": "a measured one from the Crystallography Open Database", "space_group": "P2_1", "cell": {"a": 10.974, "b": 4.575, "c": 11.981, "beta": 96.81}, "sites": [["C", "2a", 0.062, 0, 0.2686], ["C", "2a", 0.1305, 0.305, 0.4368], ["C", "2a", 0.1383, 0.9122, 0.9087], ["C", "2a", 0.1488, 0.2156, 0.3297], ["C", "2a", 0.2104, 0.4997, 0.4979], ["C", "2a", 0.2116, 0.7044, 0.9639], ["C", "2a", 0.2485, 0.3223, 0.2787], ["C", "2a", 0.2559, 0.9118, 0.7584], ["C", "2a", 0.31, 0.6074, 0.4492], ["C", "2a", 0.3121, 0.594, 0.9134], ["C", "2a", 0.3278, 0.5228, 0.3409], ["C", "2a", 0.3324, 0.7039, 0.8079], ["H", "2a", 0.0618, 0.232, 0.4695], ["H", "2a", 0.0701, 0.985, 0.9421], ["H", "2a", 0.098, 0.1506, 0.765], ["H", "2a", 0.1953, 0.6349, 0.0354], ["H", "2a", 0.1969, 0.5578, 0.5715], ["H", "2a", 0.2123, 0.1093, 0.1532], ["H", "2a", 0.2699, 0.9859, 0.687], ["H", "2a", 0.3659, 0.7385, 0.4899], ["H", "2a", 0.372, 0.3156, 0.0269], ["H", "2a", 0.399, 0.6337, 0.7715], ["H", "2a", 0.447, 0.2986, 0.9279], ["O", "2a", 0.0288, 0.4149, 0.6871], ["O", "2a", 0.0869, 0.9174, 0.1709], ["O", "2a", 0.2684, 0.2259, 0.1775], ["O", "2a", 0.4312, 0.6542, 0.191], ["O", "2a", 0.4844, 0.2508, 0.6416], ["N", "2a", 0.1604, 0.0165, 0.8079], ["N", "2a", 0.3865, 0.3882, 0.9656], ["N", "2a", 0.4307, 0.6524, 0.2938]]}}, "values": {"formation_energy_eV_per_atom": -0.281, "energy_above_hull_meV_per_atom": 290, "cohesive_energy_eV_per_atom": 5.02, "band_gap_eV": 2.29, "gap_is_direct": false, "least_direct_gap_eV": 2.41, "density_g_per_cm3": 1.6, "volume_Å3_per_atom": 9.26, "magnetic_order": "none", "covalent_groups_of_non_metals_per_formula_unit": {"C7H4NO5": 1, "C5H7N2": 1}, "dimensions_of_bonding": 0, "is_polar": true, "nearest_neighbours_Å": {"H–N": 1.01, "C–H": 1.08, "H–O": 1.09, "O–N": 1.24, "C–O": 1.25, "C–N": 1.34, "C–C": 1.37}, "neighbours": {"C1": "2 O at 1.25 and 1.28 Å (124° apart) and 1 C at 1.49 Å", "C2, C5, C6, C9 and C12": "1 H at 1.08 Å and 2 C at 1.37 to 1.41 Å (C–C–C 119 to 121°)", "C3 and C8": "1 H at 1.08 Å, 1 N at 1.34 Å and 1 C at 1.37 Å (N–C–C 121°)", "C4": "3 C (1 at 1.39, 1 at 1.42 and 1 at 1.49 Å)", "C7": "1 O at 1.32 Å and 2 C at 1.42 Å", "C10 and C11": "1 N at 1.34 to 1.43 Å and 2 C at 1.40 to 1.42 Å", "H1, H2, H4, H5, H7, H8 and H10": "1 C at 1.08 Å", "H3": "1 N at 1.06 Å, facing 1 O at 1.57 Å (N–H···O 171°)", "H6": "2 O at 1.09 and 1.36 Å (160° apart)", "H9 and H11": "1 N at 1.01 Å, facing 1 O at 2.05 to 2.12 Å (N–H···O 157 to 166°)", "O1": "1 C at 1.25 Å", "O2": "1 C at 1.28 Å and 1 H at 1.36 Å", "O3": "1 H at 1.09 Å and 1 C at 1.32 Å", "O4 and O5": "1 N at 1.24 Å", "N1": "1 H at 1.06 Å and 2 C at 1.34 Å (C–N–C 121°)", "N2": "2 H at 1.01 Å (120° apart) and 1 C at 1.34 Å", "N3": "2 O at 1.24 Å (123° apart) and 1 C at 1.43 Å"}, "lowest_mixture_of_other_formulas": [{"formula": "NH4CH2O2N", "space_group": "Ibam", "share_of_atoms": 0.355, "formation_energy_eV_per_atom": -0.731, "structure_is_from": "the Materials Project"}, {"formula": "NH4HCO3", "space_group": "Pccn", "share_of_atoms": 0.323, "formation_energy_eV_per_atom": -0.965, "structure_is_from": "the Materials Project"}, {"formula": "C", "share_of_atoms": 0.323}], "energy_above_that_mixture_meV_per_atom": 290}, "measured": ["Measured at 120 K: a = 10.974 Å, b = 4.575 Å, c = 11.981 Å and β = 96.81° (Montis and Hursthouse, CrystEngComm, 2012; COD 7214834). The relaxed volume is 3.9% smaller. In the measured cell, the relaxed fractional coordinates put every atom but H within 0.12 Å of its measured place, and every H within 0.36 Å. A measured place of H is often rough, above all where it was found with X-rays, which hardly see H and put it too near the atom that it is bonded to."], "notes_on_the_results": {"notes": ["DFT reaches this structure both by itself and after a learned potential has taken the relaxation's first steps. No distortion of lower symmetry was looked for, except any that an order of spins or orbitals brings, so the crystal may be unstable against one.", "The strongest bonds, judged by their lengths, form separate C₇H₄O₅N and C₅H₇N₂ groups, and the shortest contact between those is H–O at 1.57 Å. Between atoms other than H it is O–N at 2.62 Å.", "No moments survive from a start with parallel spins.", "The band gap is indirect, from a point near k = (0.07, 0.48, −0.02) to the zone-boundary point k = (0, 0, 0.5). The least direct gap lies at a point near k = (0, 0.45, 0). Here k is in the reciprocal axes of the conventional cell."]}, "run_times": {"relaxation_and_ground_state": ["The learned potential PET-MAD, first guess at the structure, which DFT may not use (62 atoms): 52 s on 4 vCPUs (AMD EPYC).", "r²SCAN+rVV10 single point, 2 runs (62 atoms, spin-polarised): 26 s (20 k-points) and 27 s (16 k-points) on 16 vCPUs (Intel Xeon).", "r²SCAN+rVV10 relaxation, 4 runs (62 atoms): from 19 s (12 k-points, 7 steps) to 71 s (16 k-points, 13 steps) on 16 vCPUs, summing to 2.5 min.", "r²SCAN+rVV10 single point with band energies, 3 runs (62 atoms, 20 k-points): from 15 s (bands at 35 k-points) to 92 s (bands at 61 k-points) on 16 vCPUs, summing to 2.1 min.", "Together these used 91 vCPU-minutes."]}}